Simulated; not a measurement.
{"formula": "In5S5Br", "space_group": "Pmn2_1", "property": "electric field gradients and quadrupole couplings", "method": {"name": "r²SCAN", "program": "dft", "known_error": "In our tests on 74 crystals, 83 quadrupole couplings of various elements lay typically 10% from the measured ones, and within 25% four times in five, though small ones can be far off."}, "notes": ["The gradients are for atoms at rest. Vzz is the tensor's principal value of largest size. A coupling is the size of eQVzz/h, for the isotope's tabulated quadrupole moment Q (Stone, IAEA, INDC(NDS)-0833, 2021). A site's number counts its element's sites in the structure's order.", "Spin–orbit coupling is left out, which can move the gradients at and beside In. In our tests it moved some heavy elements' by next to nothing, and Bi's in Bi₂Se₃ by over half.", "The remaining notes are on the crystal's structure and ground state.", "The gap in r²SCAN is typically 20 to 30% too narrow, by our tests."], "caution": "Some of these results are doubtful; see the notes after them.", "structure": {"cell": {"a": 3.954, "b": 9.14, "c": 15.134}, "sites": [["In", "2a", 0, 0.0232, 0], ["In", "2a", 0, 0.3165, 0.0474], ["In", "2a", 0, 0.3822, 0.646], ["In", "2a", 0, 0.6324, 0.8492], ["In", "2a", 0, 0.8969, 0.271], ["S", "2a", 0, 0.0638, 0.4078], ["S", "2a", 0, 0.27, 0.807], ["S", "2a", 0, 0.4434, 0.1973], ["S", "2a", 0, 0.5267, 0.4968], ["S", "2a", 0, 0.8037, 0.1067], ["Br", "2a", 0, 0.8998, 0.7054]], "relaxed_in": "r²SCAN", "starting_structure": "a measured one from the Crystallography Open Database"}, "values": {"sites": {"In1": {"Vzz_1e21_V_per_m2": -14.4, "asymmetry": 0.49, "isotope": "115In", "quadrupole_coupling_size_MHz": 268, "highest_NQR_line_MHz": 43.8}, "In2": {"Vzz_1e21_V_per_m2": -15.9, "asymmetry": 0.34, "isotope": "115In", "quadrupole_coupling_size_MHz": 296, "highest_NQR_line_MHz": 48.9}, "In3": {"Vzz_1e21_V_per_m2": -3.73, "asymmetry": 0.99, "isotope": "115In", "quadrupole_coupling_size_MHz": 69.7, "highest_NQR_line_MHz": 10.6}, "In4": {"Vzz_1e21_V_per_m2": -2.27, "asymmetry": 0.6, "isotope": "115In", "quadrupole_coupling_size_MHz": 42.4, "highest_NQR_line_MHz": 6.85}, "In5": {"Vzz_1e21_V_per_m2": 6.88, "asymmetry": 0.4, "isotope": "115In", "quadrupole_coupling_size_MHz": 128, "highest_NQR_line_MHz": 21.1}, "S1": {"Vzz_1e21_V_per_m2": -5.07, "asymmetry": 0.04, "isotope": "33S", "quadrupole_coupling_size_MHz": 8.5, "highest_NQR_line_MHz": 4.25}, "S2": {"Vzz_1e21_V_per_m2": -3.75, "asymmetry": 0.71, "isotope": "33S", "quadrupole_coupling_size_MHz": 6.3, "highest_NQR_line_MHz": 3.4}, "S3": {"Vzz_1e21_V_per_m2": -2.75, "asymmetry": 0.3, "isotope": "33S", "quadrupole_coupling_size_MHz": 4.61, "highest_NQR_line_MHz": 2.34}, "S4": {"Vzz_1e21_V_per_m2": -3.91, "asymmetry": 0.02, "isotope": "33S", "quadrupole_coupling_size_MHz": 6.56, "highest_NQR_line_MHz": 3.28}, "S5": {"Vzz_1e21_V_per_m2": 3.96, "asymmetry": 0.1, "isotope": "33S", "quadrupole_coupling_size_MHz": 6.64, "highest_NQR_line_MHz": 3.32}, "Br": {"Vzz_1e21_V_per_m2": -10.9, "asymmetry": 0.13, "Vzz_axis": "at 87° to its shortest bond (to In)", "isotope": "79Br", "quadrupole_coupling_size_MHz": 81.2, "highest_NQR_line_MHz": 40.7}}}, "ground_state": {"method": "r²SCAN", "program": "dft", "energy_above_hull_meV_per_atom": 6, "magnetic_order": "none"}, "notes_on_the_results": {"notes": ["Among the atoms of Br, Vzz lies along 2 different directions.", "By Löwdin's projections, Br's p orbital along the axis of Vzz holds 1.85 electrons, and the two across it 1.75 each on average. These counts move charge from anions to cations, so they compare only between sites with like neighbours, and to about 0.03 electron. In our tests an imbalance of under 0.2 electron followed the gradient poorly.", "Where the asymmetry is near 1, Vzz's sign and axis say little."]}, "run_times": {"this_property": ["r²SCAN single point with electric field gradients (22 atoms, 72 k-points): 40 s on 4 vCPUs (AMD EPYC).", "r²SCAN single point (22 atoms, 72 k-points): 68 s on 4 vCPUs (AMD EPYC).", "Together these used 7.2 vCPU-minutes."]}}